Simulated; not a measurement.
{"formula": "Mg8Rh4B", "space_group": "Fd-3m", "property": "thermal expansion", "method": {"name": "the quasi-harmonic approximation to first order (Grüneisen's relation), by finite displacements in r²SCAN", "program": "The DFT code for the forces and stresses, with our own scripts for the phonons and their sums", "known_error": "In our test of r²SCAN on 24 metals, mostly elements, the mean coefficient near 300 K was typically 10% from the measured one, and nine in ten were within 27%."}, "notes": ["The phonons are frozen waves at one special wavevector, in a supercell of 52 atoms, with the crystal pulled and pushed by up to 0.8%.", "The modes and the stiffness are kept as at 0 K, so above 300 K a real crystal's coefficient usually rises further than these do.", "The full quasi-harmonic approximation, which lets the crystal soften as it swells and here, as a simplification, takes each frequency as a straight line in the strain, is no surer than the first order.", "In our test, a finer set of wavevectors typically moved the Grüneisen parameter of a group of modes by under 0.1, but by up to 0.4, and its mean frequency by up to 6%.", "The listed modes are at the volume of 0 K, and their Grüneisen parameters are for pressure from all sides. A single mode's is less sure than a group's, above all at a low frequency.", "Left out are defects, melting and other changes of phase, and any anharmonicity beyond the modes' shift with strain.", "A mean coefficient is over the directions, and at one temperature unless a range is named. The bulk moduli are Reuss's bound. Those at 0 and 300 K are the static lattice's at those temperatures' volumes, so they have only the softening that comes from swelling. The modes are grouped by frequency, and their Grüneisen parameters are weighted by heat capacity. Those, the thermal pressures and any compliances are at the volume of 0 K with zero-point motion, and the mean coefficient is the thermal pressure over three times the modulus there."], "values": {"mean_linear_expansion_at_300_K_1e-6_per_K": 11.0, "mean_linear_expansion_by_temperature_1e-6_per_K": {"100 K": 6.1, "200 K": 9.8, "300 K": 11.0, "400 K": 11.6, "500 K": 11.9, "700 K": 12.1, "1000 K": 12.4, "1300 K": 12.5}, "mean_linear_expansion_from_300_to_1000_K_1e-6_per_K": 12.0, "fully_quasi_harmonic_expansion_at_300_K_1e-6_per_K": 11.6, "electrons_part_of_expansion_1e-6_per_K": 0.1, "mean_gruneisen_parameter_at_300_K": 1.22, "mean_frequency_by_third_of_the_modes_cm-1": {"lowest": 101, "middle": 187, "highest": 345}, "gruneisen_parameter_by_third_of_the_modes": {"lowest": 0.9, "middle": 1.3, "highest": 1.6}, "part_of_mean_expansion_by_third_of_the_modes_1e-6_per_K": {"lowest": 2.9, "middle": 4.0, "highest": 4.1}, "thermal_pressure_at_300_K_MPa_per_K": 2.7, "zero_point_swelling_percent_of_volume": 0.58, "volume_at_300_K_Å3_per_atom": 17.45, "density_at_300_K_g_per_cm3": 4.52, "static_bulk_modulus_GPa": 82, "bulk_modulus_at_0_K_GPa": 80, "bulk_modulus_at_300_K_GPa": 78, "heat_capacity_at_constant_pressure_at_300_K_J_per_K_mol_atoms": 23.1, "specific_heat_at_300_K_J_per_g_K": 0.487, "electrons_part_of_heat_capacity_J_per_K_mol_atoms": 0.3, "calculated_wavevectors": [{"at": "X", "modes_as_cm-1_and_gruneisen_parameter": [[66, 0.9], [66, 0.9], [66, 0.7], [66, 0.7], [83, 0.5], [83, 0.5], [92, 1.0], [92, 1.0], [95, 1.1], [95, 1.1], [100, 0.7], [100, 0.7], [101, 0.9], [101, 0.9], [101, 0.3], [101, 0.3], [103, 0.2], [103, 0.2], [112, 1.5], [112, 1.5], [120, 1.2], [120, 1.2], [124, 1.0], [124, 1.0], [153, 1.6], [153, 1.6], [154, 1.4], [154, 1.4], [155, 0.8], [155, 0.8], [161, 1.5], [161, 1.5], [170, 1.25], [170, 1.25], [171, 1.6], [171, 1.6], [176, 1.29], [176, 1.29], [180, 0.8], [180, 0.8], [185, 0.82], [185, 0.82], [195, 1.6], [195, 1.6], [195, 1.24], [195, 1.24], [227, 1.25], [227, 1.25], [228, 1.62], [228, 1.62], [236, 1.59], [236, 1.59], [246, 1.72], [246, 1.72], [258, 1.63], [258, 1.63], [263, 2.2], [263, 2.2], [278, 2.07], [278, 2.07], [289, 1.47], [289, 1.47], [291, 1.69], [291, 1.69], [294, 1.64], [294, 1.64], [298, 1.51], [298, 1.51], [308, 1.56], [308, 1.56], [310, 1.64], [310, 1.64], [546, 0.84], [546, 0.84], [549, 0.84], [549, 0.84], [555, 0.86], [555, 0.86]]}]}, "structure": {"origin_choice": 2, "cell": {"a": 12.148}, "sites": [["Mg", "16c", 0, 0, 0], ["Mg", "48f", 0.4241, 0.125, 0.125], ["Rh", "32e", 0.2205, 0.2205, 0.2205], ["B", "8a", 0.125, 0.125, 0.125]], "relaxed_in": "r²SCAN", "starting_structure": "a calculated one from the Materials Project"}, "ground_state": {"method": "r²SCAN", "program": "dft", "energy_above_hull_meV_per_atom": 0, "magnetic_order": "none"}, "notes_on_the_results": {"notes": ["The wavevectors were chosen by the learned potentials PET-OMAD and PET-MAD, which give 13.2 and 11.1 × 10⁻⁶/K for the mean coefficient at 300 K, on structures that the potentials relaxed and DFT didn't. In our tests on smaller cells such a set typically missed a denser one's mean coefficient by 1%, and one time in ten by 4%.", "No mode at these wavevectors has a negative Grüneisen parameter.", "In DFT the crystal has no imaginary mode at the wavevectors that were calculated for these numbers, near the volume that zero-point motion gives it. The electrons are smeared by 0.25 eV, which can hide an instability that comes from states near the Fermi level. The crystal is stable throughout the zone in the learned potentials PET-OMAD, PET-MAD and PET-OMat, on structures that the potentials relaxed and DFT didn't.", "A separate calculation of its harmonic spectrum, by frozen waves, found no imaginary mode at its own wavevectors."]}, "run_times": {"this_property": ["The learned potential PET-OMAD, relaxation, and quasi-harmonic phonons in supercells (26-atom unit cell): 2.0 min on 4 vCPUs (Intel Xeon).", "The learned potential PET-MAD, relaxation, and quasi-harmonic phonons in supercells (26-atom unit cell): 5.6 min on 4 vCPUs (AMD EPYC).", "The learned potential PET-OMat, relaxation, and quasi-harmonic phonons in supercells (26-atom unit cell): 2.1 min on 4 vCPUs (Intel Xeon).", "r²SCAN single point, 10 runs (26 atoms, 5×5×5 k-mesh): 20 to 25 s each on 4 vCPUs (AMD EPYC), summing to 3.9 min.", "r²SCAN single point, 12 runs (52 atoms, 36 k-points): 43 to 72 s each on 16 vCPUs (AMD EPYC), summing to 11 min.", "Together these used 3.8 vCPU-hours."]}}